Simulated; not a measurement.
{"material": "amorphous SiO₂/largely crystalline HfO₂ with an oxide layer of 50% Al and 50% Sc", "family": "dipole layers between amorphous silica and largely crystalline hafnia", "design": {"dopant": "Sc", "codopant": "Al", "share": 50}, "added_cations_1e14_per_cm2": {"Al": 3.63, "Sc": 3.63}, "method": "Learned potentials made this structure. NEP89 quenched the two films, and PET-MAD relaxed them, and then, with every mass set to 25 u, melted the middle of the stack at 5000 K, held it at 3200 K for 4.5 ps, cooled it to 1400 K in 9 ps and then to 100 K, and relaxed it. r²SCAN at 500 eV (PAW, Γ point, dipole correction) then relaxed it for up to 12 steps, towards 0.12 eV/Å. Atoms tagged 0 stayed where the potentials put them, and those tagged 2 moved as one body. The undoped stacks' and crystalline oxides' values were calculated beforehand in the DFT code, with the same PAW files. A threshold shift is the vacuum step of a blank, which is the same stack with a layer of HfO₂, less this stack's.", "check_against_measurements": "This method missed its check: for six elements, differences between mean shifts were 0.32 V off, where 0.25 was allowed and predicting no change gives 0.44. That supports a large change's direction, and not its size. The other quantities are unchecked. Measured with Al alone, in other stacks: +40 mV for each 10¹⁴/cm² (Suarez-Segovia et al., IEEE Electron Device Letters), and +0.12 V for 0.56 nm of its oxide (Zheng et al., IEEE Transactions on Electron Devices, 2022). Measured with Sc alone, in other stacks: −0.05 V for a whole film of its oxide, with fixed charge taken out (Adachi et al., ECS Transactions 11(4), 157, 2007).", "limits": "There is no silicon channel, gate metal or fixed charge, and the layer was put at the interface by hand. The potentials have no explicit long-range electrostatics. PET-MAD's energies favour large dipoles more than r²SCAN's do, so it probably exaggerates differences between layers. The slab's free faces can set its gap. The melt's height is fixed by an assumed volume for each oxide, which the added thickness mostly repeats.", "note": "This is one small glass. Its step scatters from glass to glass by 0.6 to 1.2 V, depending on the layer, so only the mean of many is a prediction. A state's shares are as the DFT code divides it among the atoms, and another division would give other shares.", "zero_of_the_shifts": "The blank only adds HfO₂ to HfO₂, which should shift nothing, yet its vacuum step lies 0.26 ± 0.05 V from that of the stack with no layer, for an unknown cause. So the zero of these shifts is unsure by about that much, and those from the blank were mostly more negative than the measured ones. This layer's mean shift is negative from the blank and positive from the stack with no layer, so the calculation doesn't show which way it moves a threshold.", "threshold_shift_of_all_cells_V": {"mean": -0.108, "standard_error": 0.071, "cells": 127, "mean_from_the_stack_with_no_layer": 0.156}, "r2SCAN": {"vacuum_step_hafnia_less_silica_eV": -1.001, "slab_gap_eV": 4.504, "highest_filled_state_shares": {"O": 0.94, "Si": 0.01, "Hf": 0.01, "Sc": 0.02, "Al": 0.01}, "lowest_empty_state_shares": {"O": 0.37, "Si": 0.0, "Hf": 0.45, "Sc": 0.17, "Al": 0.0}, "threshold_shift_V": -0.369, "largest_force_left_eV_per_angstrom": 0.097, "dopants": {"Al": {"effective_coordination_number": 3.97, "oxygen_bond_angstrom": 1.765, "share_of_its_oxygens_on_Si": 0.43, "share_of_its_oxygens_on_Hf": 0.5}, "Sc": {"effective_coordination_number": 4.79, "oxygen_bond_angstrom": 2.067, "share_of_its_oxygens_on_Si": 0.13, "share_of_its_oxygens_on_Hf": 0.73}}, "Si_O_Si_bridges": 43, "oxygens_on_one_Si": 9, "O_O_bonds": 0}, "structure_from_the_learned_potentials": {"cell_angstrom": [10.5, 10.5, 29.0], "elements": "O O Si O O O O Si Si O O Si O O O Si O O Si Si Si O O Si O O O Si O O Si Si O O O O O Si Si O O O Si Si O O Si O O Si O O O O O O O O O Si O Si Si O O O O Si Si O O Si Hf O O O Hf Hf O O O Hf O Hf O Hf Hf O O Hf Hf O O O O Hf O O O O Hf Hf O Hf Hf O O O O O O O O O Hf Hf Hf Hf O O O O O Hf O O Hf O O O O Hf O O O Hf Hf O O O Hf O O O O Sc O O O O Al Al O O O Sc O O Al O Sc O Al Sc", "tags": "10001011101011000110110111110011001110110101000100010101111001010000100011221212111121222222212221121212211211221112122212211111111212221122122111111111111111111111", "positions_angstrom": [[9.822, 1.345, 11.319], [0.514, 7.755, 8.218], [7.578, 5.099, 6.257], [5.448, 2.96, 7.611], [10.021, 9.363, 10.971], [6.96, 9.418, 6.039], [10.455, 7.885, 13.278], [9.729, 2.756, 12.071], [3.436, 0.091, 9.702], [1.35, 4.02, 5.672], [1.014, 10.146, 12.993], [0.034, 3.964, 6.657], [2.721, 0.222, 11.141], [3.036, 3.942, 14.58], [3.249, 5.728, 5.902], [6.077, 6.374, 8.51], [7.47, 6.648, 5.683], [9.867, 6.285, 9.977], [9.248, 0.184, 10.354], [3.808, 7.034, 6.667], [6.578, 2.649, 12.13], [8.161, 2.925, 12.473], [5.039, 7.69, 5.838], [0.846, 6.622, 13.664], [1.017, 5.955, 12.067], [10.386, 5.604, 14.486], [6.288, 1.86, 10.7], [5.023, 4.979, 10.891], [6.71, 7.757, 7.943], [0.316, 5.029, 7.848], [6.34, 0.392, 9.971], [2.506, 9.719, 12.406], [4.504, 6.445, 8.041], [2.979, 3.756, 7.743], [8.78, 5.797, 12.456], [4.944, 10.036, 10.086], [10.062, 3.943, 10.993], [4.164, 3.02, 8.568], [9.886, 5.491, 11.37], [6.023, 1.817, 13.351], [4.05, 3.232, 5.42], [1.968, 6.238, 9.713], [5.555, 2.891, 6.004], [10.166, 9.334, 12.606], [9.461, 0.794, 8.85], [3.743, 1.508, 8.976], [9.966, 0.881, 7.321], [7.699, 10.249, 10.577], [0.534, 10.145, 7.008], [2.902, 4.169, 6.152], [2.411, 9.718, 8.748], [6.003, 6.026, 10.09], [6.595, 4.036, 5.492], [5.868, 4.134, 11.978], [0.008, 2.388, 7.044], [3.459, 9.927, 13.658], [7.891, 7.553, 14.539], [3.788, 5.844, 11.564], [2.454, 8.181, 11.68], [0.559, 6.25, 8.859], [9.084, 4.483, 6.091], [8.102, 9.142, 14.705], [1.488, 8.949, 7.662], [4.381, 3.917, 9.874], [8.576, 0.774, 6.511], [6.12, 1.372, 5.829], [6.996, 5.216, 7.792], [7.029, 0.372, 6.765], [2.414, 6.624, 11.227], [2.605, 8.134, 6.776], [6.599, 0.377, 8.39], [6.583, 7.89, 6.319], [1.669, 1.99, 18.335], [4.608, 1.428, 15.62], [6.492, 5.517, 23.572], [1.573, 0.269, 21.766], [4.475, 3.825, 19.446], [2.684, 9.016, 22.048], [0.115, 5.798, 19.152], [9.35, 3.767, 21.568], [8.157, 0.256, 18.047], [0.996, 3.522, 15.039], [0.367, 0.461, 17.859], [9.532, 3.759, 19.424], [4.05, 2.019, 23.536], [1.788, 5.367, 18.18], [0.097, 0.266, 23.153], [4.103, 0.27, 21.572], [9.298, 2.018, 23.528], [2.687, 2.019, 22.057], [7.934, 5.516, 22.044], [9.297, 5.522, 23.524], [6.493, 9.012, 23.573], [2.954, 2.012, 19.926], [1.241, 2.017, 23.58], [5.348, 0.263, 23.157], [4.1, 3.766, 21.573], [0.574, 3.668, 17.985], [2.922, 9.09, 19.872], [6.819, 3.764, 21.765], [4.168, 7.384, 19.349], [5.347, 7.264, 23.151], [5.418, 5.67, 19.145], [5.348, 3.765, 23.158], [7.936, 2.016, 22.05], [8.251, 5.413, 19.978], [2.36, 6.792, 14.113], [1.57, 3.767, 21.767], [2.598, 7.266, 18.009], [5.691, 0.265, 17.905], [9.347, 7.266, 21.561], [6.82, 0.265, 21.763], [1.808, 1.857, 15.92], [1.516, 9.543, 16.033], [6.931, 1.948, 18.199], [0.095, 3.767, 23.156], [6.817, 9.077, 18.225], [2.684, 5.518, 22.05], [1.24, 5.519, 23.574], [9.352, 0.27, 21.566], [7.852, 7.2, 17.879], [4.098, 7.264, 21.567], [6.492, 2.013, 23.577], [4.31, 0.281, 19.449], [8.177, 2.06, 19.899], [0.198, 1.975, 19.78], [9.565, 0.207, 19.453], [2.995, 5.431, 19.884], [5.366, 7.661, 17.558], [0.009, 8.799, 19.155], [9.146, 9.47, 15.892], [0.095, 7.266, 23.148], [7.127, 2.092, 16.027], [1.567, 7.267, 21.756], [4.05, 9.014, 23.523], [7.934, 9.015, 22.042], [6.269, 5.842, 17.265], [5.476, 2.068, 19.661], [6.818, 7.266, 21.755], [1.242, 9.013, 23.573], [9.187, 7.188, 19.442], [9.299, 9.017, 23.518], [4.048, 5.519, 23.528], [0.328, 2.958, 13.238], [9.814, 2.556, 15.647], [10.468, 0.376, 15.914], [6.718, 9.922, 14.993], [3.145, 3.609, 17.889], [8.092, 8.999, 19.909], [1.739, 5.27, 16.201], [8.575, 5.995, 14.23], [8.326, 3.367, 16.046], [8.336, 3.55, 17.819], [5.714, 3.704, 17.648], [7.804, 4.959, 15.474], [3.053, 0.176, 15.477], [4.708, 5.487, 15.957], [8.84, 9.853, 13.367], [6.192, 1.081, 14.906], [5.448, 9.0, 19.71], [4.268, 3.295, 16.116], [2.995, 0.327, 17.889], [3.143, 5.636, 15.156], [1.682, 9.145, 18.039]]}, "structure_after_r2SCAN": {"cell_angstrom": [10.5, 10.5, 29.0], "elements": "O O Si O O O O Si Si O O Si O O O Si O O Si Si Si O O Si O O O Si O O Si Si O O O O O Si Si O O O Si Si O O Si O O Si O O O O O O O O O Si O Si Si O O O O Si Si O O Si Hf O O O Hf Hf O O O Hf O Hf O Hf Hf O O Hf Hf O O O O Hf O O O O Hf Hf O Hf Hf O O O O O O O O O Hf Hf Hf Hf O O O O O Hf O O Hf O O O O Hf O O O Hf Hf O O O Hf O O O O Sc O O O O Al Al O O O Sc O O Al O Sc O Al Sc", "tags": "10001011101011000110110111110011001110110101000100010101111001010000100011221212111121222222212221121212211211221112122212211111111212221122122111111111111111111111", "positions_angstrom": [[9.774, 1.212, 11.336], [0.514, 7.755, 8.218], [7.578, 5.099, 6.257], [5.448, 2.96, 7.611], [10.005, 9.254, 10.834], [6.96, 9.418, 6.039], [10.4, 7.696, 13.129], [9.667, 2.662, 11.994], [3.417, 0.092, 9.707], [1.35, 4.02, 5.672], [0.902, 9.984, 12.932], [0.034, 3.964, 6.657], [2.655, 0.161, 11.127], [2.92, 3.653, 14.422], [3.249, 5.728, 5.902], [6.077, 6.374, 8.51], [7.47, 6.648, 5.683], [9.852, 6.237, 9.949], [9.219, 0.103, 10.312], [3.808, 7.034, 6.667], [6.533, 2.605, 12.084], [8.114, 2.82, 12.46], [5.039, 7.69, 5.838], [0.736, 6.42, 13.588], [0.966, 5.764, 11.987], [10.253, 5.438, 14.414], [6.284, 1.848, 10.641], [5.024, 4.971, 10.889], [6.71, 7.757, 7.943], [0.316, 5.029, 7.848], [6.321, 0.364, 9.96], [2.409, 9.599, 12.34], [4.504, 6.445, 8.041], [2.979, 3.756, 7.743], [8.714, 5.612, 12.336], [4.919, 10.027, 10.086], [9.96, 3.798, 10.846], [4.164, 3.02, 8.568], [9.843, 5.34, 11.274], [5.895, 1.748, 13.248], [4.05, 3.232, 5.42], [1.968, 6.174, 9.682], [5.555, 2.891, 6.004], [10.091, 9.138, 12.468], [9.461, 0.794, 8.85], [3.743, 1.508, 8.976], [9.966, 0.881, 7.321], [7.668, 10.185, 10.541], [0.534, 10.145, 7.008], [2.902, 4.169, 6.152], [2.411, 9.718, 8.748], [5.993, 6.031, 10.092], [6.595, 4.036, 5.492], [5.868, 4.112, 11.966], [0.008, 2.388, 7.044], [3.39, 9.744, 13.566], [7.73, 7.279, 14.365], [3.766, 5.788, 11.567], [2.347, 8.078, 11.608], [0.559, 6.25, 8.859], [9.084, 4.483, 6.091], [7.936, 8.872, 14.468], [1.488, 8.949, 7.662], [4.393, 3.915, 9.865], [8.576, 0.774, 6.511], [6.12, 1.372, 5.829], [6.996, 5.216, 7.792], [7.029, 0.372, 6.765], [2.367, 6.513, 11.215], [2.605, 8.134, 6.776], [6.599, 0.377, 8.39], [6.583, 7.89, 6.319], [1.536, 1.628, 18.101], [4.499, 1.144, 15.474], [6.356, 5.134, 23.349], [1.437, -0.114, 21.543], [4.35, 3.455, 19.233], [2.548, 8.633, 21.824], [-0.022, 5.414, 18.945], [9.214, 3.385, 21.344], [8.015, -0.126, 17.85], [0.902, 3.25, 14.972], [0.233, 0.09, 17.645], [9.405, 3.399, 19.194], [3.914, 1.636, 23.313], [1.668, 5.011, 18.001], [-0.038, -0.117, 22.93], [3.967, -0.113, 21.349], [9.163, 1.636, 23.304], [2.551, 1.636, 21.833], [7.798, 5.134, 21.821], [9.161, 5.139, 23.3], [6.358, 8.629, 23.349], [2.822, 1.637, 19.697], [1.105, 1.634, 23.357], [5.213, -0.119, 22.934], [3.965, 3.383, 21.349], [0.451, 3.315, 17.718], [2.784, 8.732, 19.648], [6.684, 3.382, 21.542], [4.045, 7.021, 19.142], [5.212, 6.881, 22.927], [5.281, 5.312, 18.954], [5.212, 3.382, 22.934], [7.8, 1.633, 21.826], [8.109, 5.035, 19.744], [2.264, 6.562, 14.012], [1.435, 3.384, 21.543], [2.474, 6.899, 17.813], [5.553, -0.123, 17.689], [9.212, 6.883, 21.338], [6.684, -0.117, 21.539], [1.677, 1.519, 15.757], [1.386, 9.187, 15.827], [6.805, 1.568, 17.982], [-0.04, 3.384, 22.932], [6.68, 8.704, 18.04], [2.548, 5.136, 21.827], [1.104, 5.137, 23.351], [9.216, -0.112, 21.342], [7.736, 6.839, 17.661], [3.962, 6.882, 21.343], [6.357, 1.63, 23.353], [4.175, -0.089, 19.233], [8.046, 1.687, 19.673], [0.07, 1.626, 19.546], [9.431, -0.154, 19.229], [2.865, 5.049, 19.678], [5.244, 7.298, 17.373], [-0.13, 8.422, 18.936], [8.963, 9.22, 15.662], [-0.041, 6.884, 22.924], [7.024, 1.732, 15.831], [1.431, 6.884, 21.532], [3.914, 8.632, 23.299], [7.798, 8.633, 21.819], [6.171, 5.486, 17.089], [5.344, 1.696, 19.43], [6.682, 6.883, 21.532], [1.106, 8.631, 23.349], [9.058, 6.811, 19.231], [9.164, 8.635, 23.294], [3.913, 5.137, 23.304], [0.289, 2.915, 13.112], [9.694, 2.213, 15.401], [10.364, 0.044, 15.672], [6.537, 9.645, 14.665], [3.031, 3.259, 17.665], [7.962, 8.614, 19.696], [1.643, 4.985, 16.026], [8.455, 5.735, 14.104], [8.209, 3.015, 15.822], [8.225, 3.168, 17.596], [5.615, 3.366, 17.45], [7.686, 4.637, 15.306], [2.951, -0.126, 15.41], [4.616, 5.176, 15.767], [8.704, 9.571, 13.148], [6.042, 0.802, 14.69], [5.316, 8.634, 19.522], [4.202, 3.019, 15.907], [2.867, -0.046, 17.662], [3.049, 5.35, 14.984], [1.534, 8.769, 17.825]]}, "run_times": ["melt and quench of 2 cells with the learned potential PET-MAD, 64 runs (164 atoms): 2,060 to 5,225 s each on 4 vCPUs (AMD EPYC, Intel Xeon).", "r²SCAN relaxation, 128 runs (164 atoms): 98 to 963 s each on 16 vCPUs (AMD EPYC, Intel Xeon).", "HSE06 single point, 4 runs (164 atoms): 377 to 1,376 s each on 16 vCPUs (AMD EPYC, Intel Xeon)."]}